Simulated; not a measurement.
{"formula": "BaFeN3", "space_group": "Cmcm", "property": "Bader charges", "method": {"name": "r²SCAN, with Bader's analysis of the density", "program": "our DFT code", "known_error": "In our tests on over 100 crystals, our DFT code's and VASP's mean charges of an element differed by 0.01 e in the median, and by about 0.3 e at most, in perchlorates, where our DFT code's match a calculation with all the electrons."}, "notes": ["Sites are numbered by element in the order of the structure's list, and are given only where an element's atoms differ by 0.05 e or more.", "A Bader charge is not an oxidation state: in a salt it's usually smaller, and in an alloy it also counts how the atoms share the space.", "Our own script averages the atoms' charges, and gives any maximum of the density on a bond between two like atoms of a non-metal or metalloid to those atoms.", "The remaining notes are on the crystal's structure and ground state.", "r²SCAN can choose the wrong magnetic order, or give one to a crystal that really has none."], "caution": "The crystal's structure or ground state is in some doubt; see the notes after the results.", "structure": {"cell": {"a": 4.163, "b": 12.613, "c": 5.78}, "sites": [["Ba", "4c", 0, 0.3789, 0.25], ["Fe", "4c", 0, 0.0868, 0.25], ["N", "4a", 0, 0, 0], ["N", "8g", 0.1478, 0.6785, 0.25]], "relaxed_in": "r²SCAN", "starting_structure": "a calculated one from the Alexandria database"}, "values": {"mean_charges_e": {"Ba": 1.5, "Fe": 1.26, "N": -0.92}, "charges_of_unlike_sites_e": {"N1": -1.46, "N2": -0.65}, "mean_basin_volumes_Å3": {"Ba": 24.4, "Fe": 10.0, "N": 13.8}}, "ground_state": {"method": "r²SCAN", "program": "our DFT code", "energy_above_hull_meV_per_atom": 0, "magnetic_order": "antiferromagnetic"}, "notes_on_the_results": {"notes": ["The remaining notes are on the crystal's structure and ground state.", "Without a U, the gap in r²SCAN of a compound with moments on an open d shell can be several times too narrow."]}, "run_times": {"this_property": ["Our DFT code, r²SCAN single point with Bader charges (10 atoms, 320 k-points, spin-polarised): 97 s on 4 vCPUs (AMD EPYC)."]}}